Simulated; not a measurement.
{"series": "Guests making the same hops into vacancies of amorphous W₃₆Si₁₄N₅₀, in which only the guest changes", "guest": "P", "host": "amorphous W₃₆Si₁₄N₅₀", "what": "One P atom on a site of W, hopping into a vacancy of that site's element beside it. A real glass needn't diffuse by vacancies, which can close up, above all when it's warm.", "method": "Plane-wave PAW DFT in our DFT code, in neutral cells at the host's own lattice, with a Gaussian smearing of 0.1 eV and no vibrational terms. r²SCAN relaxed the atoms to about 0.025 eV/Å, and ran climbing-image elastic bands to 0.06, at the one k-point (¼, ¼, ¼) and without the program's default test that a top has only one unstable direction. Its energies are single points with a search for lower electronic states, on a shifted 2×2×2 mesh, with a smooth cutoff centred on 510 eV, and are extrapolated to no smearing. PBEsol and RPBE have the same structures, scaled to the host's volume in that functional, with no relaxation or search of their own, so a very low barrier can come out negative. They start from r²SCAN's state, or for a foreign guest from V to Ni afresh, with a moment on it.", "search": "The learned potential PET-MAD-S 1.6 tried 24 random vacancies, each with up to three of its nearest like atoms. 24 stayed open at both ends of a hop with a barrier, and each took its easiest such hop. r²SCAN ran 12 of them for the host's own atom, and these are among those that it confirmed. So they aren't a fair sample of all its sites, and probably favour that atom over a guest. A guest starts from that atom's band. The potential also relaxed three bowed paths for it, and r²SCAN ran the lowest that went another way, if that was about as low. Other neighbours' hops, and the vacancy's way back round the guest, weren't tried.", "definitions": "The substitution energy is that of exchanging a host atom for the guest, with both elements as reservoirs. It and the binding count from any lower state to which the host relaxed once its atom was put back (host_settled_by_eV). A vacancy's formation energy is against its own element too. The binding is positive where the guest makes the vacancy cheaper to form. The barrier is the path's top over its start. The activation over the host's own atom is the guest's barrier, less that atom's on the same hop and less the binding. An element's reference is its crystal, relaxed in each functional: black P, which swells by over 30% in RPBE; body-centred cubic W. A rate is (kT/h) exp(−barrier/kT), with that prefactor assumed, for a guest that is already at the start. It ignores the hop back, and so is no rate of diffusion. Neighbours lie within 0.45 Å of the sum of the two covalent radii. Charges and volumes are Bader's, and are null where the program warned of unstable basins at or beside the guest, and for Be, whose charges proved erratic. Moments are Hirshfeld's, and in a host that is otherwise no magnet a small one on the cell alone may be an artefact. atoms_near lists those within 3.6 Å of the guest, by their x, y and z from it in Å. band is at the one k-point, and gives each image's distance of the guest from its start in Å, and its energy in eV. Of the other bands, an unfinished one was usually stopped as too high, so its top is no saddle, and one to no well ends under 0.05 eV below its top. band's_warnings are the program's own codes. estimated_change_at_a_relaxed_volume_eV comes from the pressures and the bulk modulus, and isn't included in any value.", "lab_check": "This sort of host hasn't been checked. In metallic glasses, changes between guests in the main method's mean activation over the host's own atom missed those in measured activation energies of diffusion by 105% of their size.", "known_errors": "Sites differ, and one guest's barriers in one host scatter by a median 60% of their mean. A missed path leaves a barrier too high. Twice as many bowed paths from another seed moved 48 barriers by a mean of 0.000 eV (0.0% of their mean size). Going from the one k-point to the mesh moved 1309 barriers of voids and vacancies by a mean of 0.05 eV (5% of their mean size), and a 3×3×3 mesh then moved 16 voids' barriers by a mean of 0.02 eV (1% of their mean size). VASP's r²SCAN, on the same structures, differed from 23 barriers by a mean of 0.005 eV (0.5% of their mean size). The test of a top's order left 13 voids' barriers unchanged, 12 of them in metallic glasses. Three more, in trial cells of nitrides, gave no comparison, as the repeat found a lower start. No larger cell was tried.", "the_host": {"cells": "3 periodic cells with no surface, chosen from four or five for a low energy and no strong Bragg peak, though so small a cell can be partly ordered or demixed. Learned potentials quenched them from the melt (NEP89, under 1 GPa, at about 100 K/ps; PET-MAD-S 1.6 at about 200 K/ps), with springs to keep hot anions from pairing. The learned PET-MAD-S 1.6 annealed each briefly and kept whichever of 410 or more local disturbances, swaps of unlike atoms among them, lowered it, and r²SCAN relaxed it to about zero stress. Such a glass can still settle further, and a deposited film can be more porous, less pure or crystalline.", "atoms_in_a_cell": {"N": 56, "Si": 16, "W": 40}, "in_r²SCAN_without_spin": {"density_g_cm3": 10.64, "one_cell's_rough_bulk_modulus_GPa": 210, "states_at_the_Fermi_level_per_eV_and_atom": 0.23}}, "over_the_hops": {"on_W_sites": {"substitution_energy_eV": {"count": 4, "mean": {"PBEsol": 0.57, "RPBE": 0.54}, "r²SCAN's_range": [-0.06, 1.42], "r²SCAN's_standard_error": 0.33, "methods'_agreement_beyond_0.05_eV": {"on_each_member's_sign": {"agree": 2, "disagree": 1, "too_close_to_tell": 1}, "on_each_pair's_order": {"agree": 5, "disagree": 1}}}, "activation_over_the_host's_own_atom_eV": {"count": 2, "mean": {"r²SCAN": -1.23, "PBEsol": -1.22, "RPBE": -1.09}, "r²SCAN's_range": [-1.77], "r²SCAN's_standard_error": 0.55, "methods'_agreement_beyond_0.05_eV": {"on_each_member's_sign": {"agree": 2, "disagree": 0}, "on_each_pair's_order": {"agree": 1, "disagree": 0}}}}}, "hops": [{"hop": 1, "cell": 1, "between_sites_of": "W", "doubts": ["Some of these results are doubtful; see the notes after them."], "substitution_energy_eV": {"r²SCAN": -0.06, "PBEsol": 0.11, "RPBE": -0.1}, "in_r²SCAN": {"with_no_vacancy": {"distance_from_the_site_Å": 0.5, "neighbours": {"Si": {"count": 1, "shortest_Å": 2.25, "mean_Å": 2.25}, "W": {"count": 3, "shortest_Å": 2.39, "mean_Å": 2.45}}, "charge_e": -0.97, "volume_Å³": 18.7, "moment_μB": 0.0}, "at_the_start": {"neighbours": {"N": {"count": 1, "shortest_Å": 1.74, "mean_Å": 1.74}, "Si": {"count": 1, "shortest_Å": 2.39, "mean_Å": 2.39}, "W": {"count": 2, "shortest_Å": 2.47, "mean_Å": 2.62}}, "charge_e": 0.07, "volume_Å³": 19.1, "moment_μB": 0.0, "cell's_moment_μB": 0.3, "atoms_near": "N -0.11 -1.72 0.23; Si 0.88 1.79 1.31; W -2.16 -1.18 -0.10; W -1.79 1.13 1.79; N -2.09 -0.84 1.90; Si 0.95 -0.66 -2.84; N 1.05 3.00 0.25; N -3.12 0.45 -0.73; N -1.84 2.63 0.46; N 2.09 1.04 2.28; N 2.96 -1.28 0.69; W 0.93 -2.89 -1.33; W 2.82 -1.19 -1.28; N -1.97 -1.57 -2.26; N -0.29 2.23 2.61; Si 2.78 1.29 -1.63; N 1.53 1.96 -2.60"}, "at_the_top": {"neighbours": {"N": {"count": 1, "shortest_Å": 2.17, "mean_Å": 2.17}, "Si": {"count": 1, "shortest_Å": 2.3, "mean_Å": 2.3}, "W": {"count": 2, "shortest_Å": 2.48, "mean_Å": 2.54}}, "charge_e": -0.61, "volume_Å³": 21.8, "moment_μB": 0.0, "cell's_moment_μB": 0.3, "atoms_near": "N -0.28 -2.15 -0.05; Si 0.93 1.68 1.27; W -2.12 -1.26 -0.14; W -1.70 0.98 1.71; N -2.11 -1.02 1.85; N 1.11 2.90 0.21; N -1.83 2.54 0.46; N -3.07 0.36 -0.75; Si 1.01 -0.83 -2.92; N 2.14 0.92 2.23; N -0.22 2.08 2.58; N 3.00 -1.42 0.66; W 2.84 -1.31 -1.31; Si 2.80 1.16 -1.67; N -1.94 -1.70 -2.34; W 1.00 -3.04 -1.40; N 1.57 1.83 -2.64"}, "moving_most_across_the_top": "N, 2.2 Å from the guest", "at_the_end": {"neighbours": {"N": {"count": 2, "shortest_Å": 1.75, "mean_Å": 1.78}, "Si": {"count": 1, "shortest_Å": 2.23, "mean_Å": 2.23}, "W": {"count": 1, "shortest_Å": 2.66, "mean_Å": 2.66}}, "charge_e": 0.88, "volume_Å³": 16.8, "moment_μB": 0.0}, "jump_Å": 1.77, "neighbours_left_behind": 2, "other_atoms_that_moved_over_1_Å": [], "band": [[0.0, 0.0], [0.1, 0.41], [0.4, -0.12], [0.8, 0.09], [1.2, -0.23], [1.2, -0.36], [1.4, 0.04], [1.8, 0.12]], "band's_warnings": ["neb_end_point"], "other_bands'_tops_eV": ["0.66"], "moved_with_spin": false, "rise_in_the_cell's_pressure_from_start_to_top_GPa": 0.51, "estimated_change_at_a_relaxed_volume_eV": {"barrier": -0.03}}, "notes_on_the_results": {"doubts": ["Between its ends the band dips 0.4 eV below both, so the barrier isn't that of leaving the lowest state on the way."]}}, {"hop": 2, "cell": 1, "between_sites_of": "W", "substitution_energy_eV": {"r²SCAN": 1.42, "PBEsol": 1.42, "RPBE": 1.23}, "activation_over_the_host's_own_atom_eV": {"r²SCAN": -1.77, "PBEsol": -1.64, "RPBE": -1.57}, "in_r²SCAN": {"with_no_vacancy": {"distance_from_the_site_Å": 0.5, "neighbours": {"N": {"count": 2, "shortest_Å": 1.75, "mean_Å": 1.76}, "W": {"count": 3, "shortest_Å": 2.45, "mean_Å": 2.65}}, "charge_e": 1.21, "volume_Å³": 12.6, "moment_μB": 0.0}, "at_the_start": {"neighbours": {"N": {"count": 3, "shortest_Å": 1.64, "mean_Å": 1.7}, "W": {"count": 1, "shortest_Å": 2.54, "mean_Å": 2.54}}, "charge_e": 2.28, "volume_Å³": 8.0, "moment_μB": 0.0, "cell's_moment_μB": 0.5, "atoms_near": "N 0.33 -1.58 -0.31; N -1.65 0.20 -0.15; N 0.50 1.12 -1.32; W 0.86 -0.08 2.39; N -1.20 0.20 2.43; N 2.32 1.14 0.87; N -0.90 -0.75 -2.78; N 2.33 -1.48 1.56; W 0.12 -2.34 -2.15; W -2.81 0.94 1.19; Si 3.10 0.63 -0.70; W 0.87 -2.79 1.41; W -2.60 -0.97 -1.74; W -0.82 1.26 -2.92; W -0.55 2.15 2.76; W 1.94 0.64 -2.94"}, "at_the_top": {"neighbours": {"N": {"count": 2, "shortest_Å": 1.6, "mean_Å": 1.63}, "W": {"count": 4, "shortest_Å": 2.42, "mean_Å": 2.85}}, "charge_e": 1.89, "volume_Å³": 9.5, "moment_μB": 0.0, "atoms_near": "N 1.12 -0.64 -0.96; N -0.90 1.27 -0.58; N -1.72 -1.24 -0.82; W 1.51 -1.54 1.10; N -0.18 1.45 1.99; N -0.87 -2.25 1.66; W -2.02 0.07 -2.16; W 1.97 1.02 1.98; W -1.97 2.19 0.86; W 1.09 -0.83 -2.89; N -0.37 0.44 -3.24; N 2.54 2.15 0.14; N 1.00 -3.19 0.09; N 3.22 -0.55 1.12; W -2.23 -2.75 0.33"}, "moving_most_across_the_top": "the guest", "at_the_end": {"neighbours": {"N": {"count": 3, "shortest_Å": 1.63, "mean_Å": 1.68}, "W": {"count": 4, "shortest_Å": 2.43, "mean_Å": 2.83}}, "charge_e": 2.34, "volume_Å³": 7.8, "moment_μB": 0.0, "cell's_moment_μB": 0.4}, "jump_Å": 1.63, "neighbours_left_behind": 2, "other_atoms_that_moved_over_1_Å": [], "band": [[0.0, 0.0], [0.4, 0.16], [0.7, 0.11], [0.8, 0.16], [0.8, 0.41], [0.9, 0.81], [1.3, 1.04], [1.6, 0.81], [1.6, 0.81], [1.6, 0.82], [1.6, 0.75]], "moved_with_spin": false, "rise_in_the_cell's_pressure_from_start_to_top_GPa": 1.63, "estimated_change_at_a_relaxed_volume_eV": {"barrier": -0.04}}}, {"hop": 3, "cell": 2, "between_sites_of": "W", "no_binding": "The guest's places with and without the vacancy are 1.5 Å apart, so the difference between two sites might count as binding.", "doubts": ["At the start, the guest lies over 1 Å from its place in the hop of the host's own atom.", "Some of these results are doubtful; see the notes after them."], "substitution_energy_eV": {"r²SCAN": 0.83, "PBEsol": 0.7, "RPBE": 0.93}, "host_settled_by_eV": {"r²SCAN": 0.35}, "in_r²SCAN": {"with_no_vacancy": {"distance_from_the_site_Å": 0.6, "neighbours": {"N": {"count": 2, "shortest_Å": 1.77, "mean_Å": 1.77}, "Si": {"count": 1, "shortest_Å": 2.38, "mean_Å": 2.38}, "W": {"count": 3, "shortest_Å": 2.65, "mean_Å": 2.77}}, "charge_e": null, "moment_μB": 0.0, "cell's_moment_μB": 0.7}, "at_the_start": {"neighbours": {"N": {"count": 2, "shortest_Å": 1.71, "mean_Å": 1.73}, "W": {"count": 2, "shortest_Å": 2.47, "mean_Å": 2.48}}, "charge_e": 1.17, "volume_Å³": 14.7, "moment_μB": 0.0, "atoms_near": "N 1.62 0.52 0.20; N -0.02 -0.24 -1.72; N -2.19 -0.81 -0.49; W -2.13 1.14 0.51; W 1.69 -1.09 1.48; Si -1.71 -0.51 -2.13; Si 0.92 0.79 -2.79; W 3.16 -0.22 -0.90; N 0.25 2.32 -2.52; N 1.21 -3.08 1.00; Si -2.49 -2.43 0.06; Si -0.91 3.38 0.29"}, "at_the_top": {"neighbours": {"N": {"count": 2, "shortest_Å": 2.06, "mean_Å": 2.12}, "W": {"count": 3, "shortest_Å": 2.37, "mean_Å": 2.54}}, "charge_e": 0.01, "volume_Å³": 18.3, "moment_μB": 0.0, "atoms_near": "N 1.62 -0.06 -1.27; N -0.71 0.03 2.07; W 1.82 -1.52 0.04; W -2.00 0.63 -1.12; W -2.61 0.04 1.22; N 1.75 2.39 0.03; Si -0.69 -1.69 2.39; N 0.76 -2.38 1.73; N -2.04 -1.20 -2.15; N -2.19 -1.97 1.62; W 3.22 1.00 -0.26; Si -0.78 3.02 -1.38; N 3.18 -0.53 1.25"}, "moving_most_across_the_top": "the guest", "at_the_end": {"neighbours": {"N": {"count": 1, "shortest_Å": 1.79, "mean_Å": 1.79}, "W": {"count": 3, "shortest_Å": 2.38, "mean_Å": 2.52}}, "charge_e": 0.24, "volume_Å³": 17.4, "moment_μB": 0.0}, "jump_Å": 2.02, "neighbours_left_behind": 2, "other_atoms_that_moved_over_1_Å": [], "band": [[0.0, 0.0], [0.4, 0.95], [1.0, 1.45], [1.5, 1.5], [1.7, 1.1], [1.4, 1.43], [1.7, 1.69], [2.0, 1.43]], "other_bands'_tops_eV": ["1.69"], "moved_with_spin": false, "rise_in_the_cell's_pressure_from_start_to_top_GPa": -0.57, "estimated_change_at_a_relaxed_volume_eV": {"barrier": 0.02}}, "notes_on_the_results": {"doubts": ["The host settled by 0.3 eV around this guest, so its cell is no longer quite the one that other guests met."]}}, {"hop": 4, "cell": 3, "between_sites_of": "W", "no_binding": "Beside the vacancy the guest led to an arrangement that is lower for the host's own atom too, and that gain would count as binding.", "substitution_energy_eV": {"r²SCAN": 0.16, "PBEsol": 0.05, "RPBE": 0.11}, "host_settled_by_eV": {"r²SCAN": 0.08}, "in_r²SCAN": {"with_no_vacancy": {"distance_from_the_site_Å": 0.5, "neighbours": {"N": {"count": 1, "shortest_Å": 1.72, "mean_Å": 1.72}, "W": {"count": 4, "shortest_Å": 2.38, "mean_Å": 2.6}}, "charge_e": 0.2, "volume_Å³": 14.4, "moment_μB": 0.0, "cell's_moment_μB": 0.5}, "at_the_start": {"neighbours": {"N": {"count": 3, "shortest_Å": 1.68, "mean_Å": 1.7}, "W": {"count": 2, "shortest_Å": 2.93, "mean_Å": 2.97}}, "charge_e": 2.29, "volume_Å³": 8.7, "moment_μB": 0.0, "cell's_moment_μB": 0.3, "atoms_near": "N 1.42 -0.88 0.19; N 0.23 1.59 0.51; N -0.20 0.04 -1.72; N -0.11 -1.74 2.08; Si -1.27 2.48 0.60; W -2.26 0.59 -1.76; Si 0.71 -1.08 -2.72; W -1.61 -0.50 2.50; Si 1.72 2.43 0.73; Si -1.21 -2.86 0.18; Si 2.85 -0.96 -0.79; W 1.12 -2.82 0.97; N -2.38 1.64 1.68; W -3.12 -1.31 -0.08; N 2.39 -0.81 -2.40"}, "at_the_top": {"neighbours": {"N": {"count": 2, "shortest_Å": 1.65, "mean_Å": 1.66}, "Si": {"count": 1, "shortest_Å": 2.61, "mean_Å": 2.61}, "W": {"count": 1, "shortest_Å": 2.59, "mean_Å": 2.59}}, "charge_e": 1.77, "volume_Å³": 11.4, "moment_μB": 0.0, "atoms_near": "N -0.40 1.47 -0.62; N 0.74 -1.14 -0.98; N 2.01 1.00 -0.02; W -2.23 -0.71 1.12; Si 1.09 2.31 -0.52; N -1.23 -2.36 0.23; N 1.22 -0.78 2.55; Si -1.95 2.23 -0.74; Si 2.08 -1.18 -2.12; W 0.52 -3.15 -0.47; N -3.08 1.37 0.34; N -1.02 -0.17 -3.24; W -0.40 0.11 3.39; N -2.11 0.92 2.64; N -1.54 -1.41 2.85; Si 3.55 0.31 -0.39"}, "moving_most_across_the_top": "the guest", "at_the_end": {"neighbours": {"N": {"count": 3, "shortest_Å": 1.67, "mean_Å": 1.71}, "Si": {"count": 1, "shortest_Å": 2.45, "mean_Å": 2.45}}, "charge_e": 2.21, "volume_Å³": 10.3, "moment_μB": 0.0}, "jump_Å": 1.85, "neighbours_left_behind": 3, "other_atoms_that_moved_over_1_Å": [], "band": [[0.0, 0.0], [0.2, 0.26], [0.8], [1.1, 0.72], [1.3, 0.81], [1.6, 1.17], [1.9, 0.78]], "moved_with_spin": false, "rise_in_the_cell's_pressure_from_start_to_top_GPa": 0.17, "estimated_change_at_a_relaxed_volume_eV": {"barrier": 0.01}}}], "run_times": ["r²SCAN relaxations and elastic bands in our DFT code, for a hop into a vacancy, 4 runs (111 atoms): 37 to 59 s each on one H200.", "searches for lower electronic states, and single points in r²SCAN, PBEsol and RPBE, in our DFT code, 6 runs (111 to 112 atoms): 36 to 115 s each on one H200.", "a search for paths on the learned potential PET-MAD-S 1.6, 4 runs (111 atoms): 67 to 712 s each on 4 vCPUs (AMD EPYC).", "r²SCAN relaxations and elastic bands in our DFT code, for a hop into a vacancy, 4 runs (111 atoms): 41 to 145 s each on one H100.", "searches for lower electronic states, and single points in r²SCAN, PBEsol and RPBE, in our DFT code, 11 runs (111 to 112 atoms): 30 to 114 s each on one H100.", "r²SCAN relaxations in our DFT code, of a guest on the host's site, 4 runs (112 atoms): 149 to 443 s each on 8 vCPUs (AMD EPYC, AMD EPYC 9755, Intel Xeon).", "r²SCAN relaxation of an element's crystal in our DFT code, 2 runs (1 to 4 atoms): 9 to 27 s each on 8 vCPUs (AMD EPYC).", "PBEsol relaxation of an element's crystal in our DFT code, 2 runs (1 to 4 atoms): 7 to 21 s each on 8 vCPUs (AMD EPYC).", "RPBE relaxation of an element's crystal in our DFT code, 2 runs (1 to 4 atoms): 8 to 36 s each on 8 vCPUs (AMD EPYC)."]}